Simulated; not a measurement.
{"formula": "ZrFeCoP2", "space_group": "I-4m2", "property": "relaxed structure and formation energy", "method": {"name": "r²SCAN", "program": "dft", "known_error": "On magnetic metals in our tests, it missed measured formation enthalpies by 0.08 eV per atom and volumes by 2% on average. Its competing phases and elements may have used any of our builds. Put on one zero, their energies agreed within 0.13 meV per atom in nine of ten, but about one magnetic run in fifty ended in another state."}, "notes": ["A learned potential took the relaxation's first steps, and DFT finished it. No distortion of lower symmetry was looked for, except any that an order of spins or orbitals brings, so the crystal may be unstable against one.", "The hull is built from a list of measured and predicted phases of these elements, in the same method. Most of those were relaxed by a learned potential and then loosely by DFT, which in a few left the potential's cell as it was.", "In our tests the cohesive energies of 22 transition metals missed by 0.4 eV per atom on average, and a compound carries its elements' errors in proportion.", "The states at the Fermi level are averaged over about 0.1 eV.", "Our list of phases has no other structure of this formula, so none was compared.", "r²SCAN puts the magnetic metals Cr, Fe and Co too low in energy beside many of their compounds, so one that has been made can seem unstable, most of all where that element is among its competing phases. In our tests, the formation energies of CoSb, Co₂P, Zr₂Co, HfCo₂, FeGe, FeSi and Cr₃Si lay about 0.1 to 0.2 eV per atom above measured ones, but those of Pt's alloys with Cr or Fe (CrPt₃, FePt, FePt₃ and Fe₃Pt) lay about as far below.", "r²SCAN can give a metal moments that are too large, or that the real one lacks, and can choose the wrong order."], "structure": {"cell": {"a": 3.751, "c": 9.097}, "sites": [["Zr", "2a", 0, 0, 0], ["Fe", "2c", 0, 0.5, 0.25], ["Co", "2d", 0, 0.5, 0.75], ["P", "4e", 0, 0, 0.374]], "relaxed_in": "r²SCAN", "before_relaxation": {"source": "a calculated one from the Alexandria database", "space_group": "I-4m2", "cell": {"a": 3.68, "c": 9.451}, "sites": [["Zr", "2a", 0, 0, 0], ["Fe", "2c", 0, 0.5, 0.25], ["Co", "2d", 0, 0.5, 0.75], ["P", "4e", 0, 0, 0.3785]]}}, "values": {"formation_energy_eV_per_atom": -0.842, "energy_above_hull_meV_per_atom": 63, "cohesive_energy_eV_per_atom": 5.21, "band_gap_eV": 0.0, "states_at_fermi_level_per_eV_per_atom": 0.48, "unenhanced_sommerfeld_coefficient_mJ_per_K2_per_mol_of_atoms": 1.13, "density_g_per_cm3": 6.95, "volume_Å3_per_atom": 12.8, "magnetic_order": "antiferromagnetic", "kind_of_order_is_decided_in_this_method": true, "net_moment_μB_per_formula_unit": 0.0, "dimensions_of_bonding": 3, "is_polar": false, "nearest_neighbours_Å": {"Co–P": 2.19, "Fe–P": 2.19, "Zr–P": 2.89}, "neighbours": {"Zr": "8 P at 2.89 Å, 4 Fe at 2.95 Å, 4 Co at 2.95 Å and 4 Zr at 3.75 Å [2 more P at 3.40 Å]", "Fe": "4 P at 2.19 Å, 4 Co at 2.65 Å and 4 Zr at 2.95 Å [FeP₄ tetrahedron, angles 105 to 118°]", "Co": "4 P at 2.19 Å, 4 Fe at 2.65 Å and 4 Zr at 2.95 Å [CoP₄ tetrahedron, angles 105 to 118°]", "P": "2 Fe at 2.19 Å, 2 Co at 2.19 Å, 1 P at 2.29 Å and 4 Zr at 2.89 Å"}, "shortest_distances_of_other_pairs_Å": {"Fe–Fe": 3.75, "Co–Co": 3.75}, "lowest_mixture_of_other_formulas": [{"formula": "Zr5Co19P12", "space_group": "P-62m", "share_of_atoms": 0.379, "formation_energy_eV_per_atom": -0.844, "structure_is_from": "the Materials Project"}, {"formula": "ZrP", "space_group": "P6_3/mmc", "share_of_atoms": 0.246, "formation_energy_eV_per_atom": -1.557, "structure_is_from": "the Materials Project"}, {"formula": "ZrFe5P3", "space_group": "P2_1/m", "share_of_atoms": 0.221, "formation_energy_eV_per_atom": -0.606, "structure_is_from": "our own calculations"}, {"formula": "FeP", "space_group": "Pnma", "share_of_atoms": 0.154, "formation_energy_eV_per_atom": -0.45, "structure_is_from": "the Materials Project"}], "energy_above_that_mixture_meV_per_atom": 63}, "notes_on_the_results": {"notes": ["Through its 8 P, Zr shares faces with 4 Zr, edges with 4 Zr, 4 Fe and 4 Co, and corners with 8 Fe and 8 Co. Through its 4 P, Fe shares edges with 4 Zr and 4 Co, and corners with 8 Zr and 4 Fe (Fe–P–Fe 118°). Through its 4 P, Co shares edges with 4 Zr and 4 Fe, and corners with 8 Zr and 4 Co (Co–P–Co 118°).", "The formation energy is relative to ω-Zr (lower in r²SCAN than its usual form), ferromagnetic bcc Fe, ferromagnetic fcc Co (lower in r²SCAN than its usual form) and black P (measured enthalpies usually start from red P or else from white P, which lies higher)."]}, "run_times": {"relaxation_and_ground_state": ["The learned potential PET-OMat, first guess at the structure, which DFT may not use (5 atoms): 8 s on 4 vCPUs (AMD EPYC).", "r²SCAN single point, 18 runs: from 8 s (5 atoms, 147 k-points, spin-polarised) to 35 s (10 atoms, 300 k-points, spin-polarised, light settings) on 4 vCPUs (AMD EPYC), summing to 6.4 min.", "r²SCAN single point, 9 runs (spin-polarised): from 11 s (10 atoms, 432 k-points, light settings) to 39 s (20 atoms, 216 k-points, light settings) on 16 vCPUs (AMD EPYC), summing to 3.2 min.", "r²SCAN relaxation, 4 runs (5 atoms, spin-polarised): from 21 s to 27 s (both of those: 576 k-points, 5 steps) on 4 vCPUs (AMD EPYC), summing to 95 s.", "r²SCAN relaxation, 4 runs (spin-polarised): from 16 s (10 atoms, 294 k-points, 6 steps) to 22 s (10 atoms, 300 k-points, 5 steps) on 16 vCPUs (AMD EPYC), summing to 75 s.", "r²SCAN single point with band energies (10 atoms, 726 k-points, bands at 178 k-points, spin-polarised): 32 s on 16 vCPUs (AMD EPYC).", "Together these used 1.9 vCPU-hours."]}}